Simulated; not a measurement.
{"formula": "LaMgPd2Ga", "space_group": "I-4m2", "property": "orbital make-up of the electronic states", "method": {"name": "r²SCAN, with Löwdin's projections of the states", "program": "our DFT code", "known_error": "In our tests on 61 crystals, our DFT code and VASP agreed within 0.05 eV on a centre and 1 point on a share nine times in ten, but another choice of orbitals often changes a share by 10 to 60% of itself, and typically moves a centre by 0.1 eV, or by 0.3 for an early metal's d and 0.7 for a metal's p."}, "notes": ["Our DFT code projects the states on free atoms' orbitals, made orthogonal by Löwdin's method, and our own script averages over energy, so counts and shares are approximate.", "A shell's centre is the mean energy of the middle 80% of its filled states, over all its element's atoms, and its marks are the means around their 10% and 90% points. Its count includes its share of the bonds, so a formally empty shell has one too.", "Energies are from the Fermi level, and states are counted down to −12 eV, or −17 for La 5d, Ga 4s and Ga 4p. A shell may have gaps between its marks, so its centre is a mean and needn't be a level. Weight in a distant band can pull a mark far out, and the centre too.", "Densities of states are of both spins, and are converged to about 5%, except beside narrow peaks and in dips. Those at the Fermi level are averaged over about 0.1 eV, so beside a steep edge they take in its tail.", "The rest of the states lies in shells that aren't named, such as most elements' outer s, or in no orbital, as between the atoms. Most metals' empty p shells aren't projected on, so their neighbours' counts and shares take in part of that weight.", "The d shell of La is wide enough to take in part of the neighbours' states, so its weight in the filled states and at the Fermi level can be too high.", "The f shell of La is empty in the free atom, so its count is mixed in from other states, and its weight in the filled states and at the Fermi level depends much on the projection."], "values": {"filled_shells": {"La 5d": {"electrons_per_atom": 2.0, "centre_eV": -2.38, "lower_mark_eV": -5.0, "upper_mark_eV": -0.3}, "La 4f": {"electrons_per_atom": 0.2, "centre_eV": -2.0, "lower_mark_eV": -4.1, "upper_mark_eV": -0.2}, "Pd 4d": {"electrons_per_atom": 9.4, "centre_eV": -3.45, "lower_mark_eV": -4.4, "upper_mark_eV": -2.4}, "Ga 4s": {"electrons_per_atom": 1.4, "centre_eV": -6.55, "lower_mark_eV": -8.1, "upper_mark_eV": -1.5}, "Ga 4p": {"electrons_per_atom": 2.5, "centre_eV": -2.85, "lower_mark_eV": -5.0, "upper_mark_eV": -0.4}}, "states_at_the_fermi_level_per_eV_per_atom": 0.54, "mean_states_per_eV_per_atom_in_ranges_from_the_fermi_level": {"−1.5 to 0 eV": 0.42, "−0.3 to 0 eV": 0.48, "0 to 0.3 eV": 0.63, "0 to 1.5 eV": 0.64}, "shares_at_the_fermi_level_percent": {"La 5d": 30, "Ga 4p": 25, "Pd 4d": 14, "La 4f": 4, "Ga 4s": 3, "the rest": 23}, "states_at_the_fermi_level_per_eV_per_atom_of_its_element": {"La 5d": 0.81, "La 4f": 0.11, "Pd 4d": 0.19, "Ga 4s": 0.091, "Ga 4p": 0.69}}, "structure": {"cell": {"a": 4.154, "c": 11.853}, "sites": [["La", "2a", 0, 0, 0], ["Mg", "2c", 0, 0.5, 0.25], ["Pd", "4e", 0, 0, 0.3849], ["Ga", "2d", 0, 0.5, 0.75]], "relaxed_in": "r²SCAN", "starting_structure": "a calculated one from the Alexandria database"}, "ground_state": {"method": "r²SCAN", "program": "our DFT code", "energy_above_hull_meV_per_atom": 74, "magnetic_order": "none"}, "notes_on_the_results": {"notes": ["Within 1.5 eV of the Fermi level the density of states, per eV and atom and averaged over about 0.1 eV, is highest (0.82) at +0.65 eV. Within 1.5 eV of the Fermi level it is lowest (0.27) at the lower end of that range."]}, "run_times": {"this_property": ["Our DFT code, r²SCAN single point with density of states (5 atoms, 9×9×9 k-mesh, 17×17×17 k-mesh for the density of states): 34 s on 16 vCPUs (Intel Xeon)."]}}